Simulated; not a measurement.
{"formula": "Zr4PtCu", "space_group": "P4/mmm", "property": "plasma frequency and Fermi velocity", "method": {"name": "r²SCAN", "program": "The DFT code and BoltzTraP2 26.3.1", "known_error": "In our tests on 28 metals, its plasma frequencies missed the measured ones by 13% in the median and were mostly too high, most of all in the magnets Fe and FeSn, at 1.7 and 2.6 times the measured."}, "notes": ["BoltzTraP2 interpolated the bands from 424 irreducible k-points. The sums over the Fermi surface are at 300 K, without spin–orbit coupling. The plasma frequency is Drude's, unscreened. All electrons are taken to have one mean free path λ, which isn't calculated. Correlations that make electrons heavier are left out."], "values": {"plasma_frequency_eV": 3.71, "rms_fermi_velocity_1e5_m_per_s": 4.17, "resistivity_times_mean_free_path_1e-16_ohm_m2": 16.6, "lowest_plasma_frequency_eV": 2.89, "highest_plasma_frequency_eV": 4.05, "resistivity_times_mean_free_path_along_best_axis_1e-16_ohm_m2": 13.8, "resistivity_times_mean_free_path_along_worst_axis_1e-16_ohm_m2": 28.1}, "structure": {"cell": {"a": 3.306, "c": 10.833}, "sites": [["Zr", "2g", 0, 0, 0.3455], ["Zr", "2h", 0.5, 0.5, 0.1551], ["Pt", "1a", 0, 0, 0], ["Cu", "1d", 0.5, 0.5, 0.5]], "relaxed_in": "r²SCAN", "starting_structure": "a calculated one from the Open Quantum Materials Database"}, "ground_state": {"method": "r²SCAN", "program": "dft", "energy_above_hull_meV_per_atom": 40, "magnetic_order": "none"}, "notes_on_the_results": {"notes": ["The plasma frequency is 4.05 eV in the ab plane and 2.89 along c, with a root mean square of 3.71. On their own k-mesh, these sums have 0.60 states per eV and atom at the Fermi level.", "The resistivity times λ is 13.8 × 10⁻¹⁶ Ω m² in the ab plane and 28.1 along c, with a harmonic mean of 16.6.", "The remaining notes are on the crystal's structure and ground state.", "The crystal lies 40 meV per atom above another structure of this formula, one from Alexandria in space group I422."]}, "run_times": {"this_property": ["r²SCAN single point with band energies, 2 runs (6 atoms, 392 k-points): 8 s (bands at 72 k-points) and 11 s (bands at 180 k-points) on 4 vCPUs (AMD EPYC).", "r²SCAN single point with band energies, 3 runs (6 atoms, 392 k-points): from 13 s to 15 s (both of those: bands at 320 k-points) on 16 vCPUs (Intel Xeon), summing to 42 s.", "BoltzTraP2, band interpolation and Boltzmann transport, 3 runs (6 atoms, 5 bands): from 5 s (72 irreducible k-points) to 7 s (424 irreducible k-points) on 4 vCPUs (Intel Xeon), summing to 18 s.", "Together these used 14 vCPU-minutes."]}}